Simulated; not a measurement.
{"formula": "Ir3Si4", "space_group": "Pnma", "property": "pair of antisites", "of": {"defect": "Ir and Si on each other's sites", "charge": 0}, "method": {"name": "r²SCAN supercell, relaxed in a fixed cell", "program": "dft", "known_error": "It wasn't checked against measurement; in seven tests a larger cell changed it by up to 0.34 eV, and may change it by more where the two atoms aren't neighbours or leave their sites."}, "notes": ["Two nearby atoms of unlike elements, from among Ir and Si, were exchanged in a supercell of 112 atoms that repeats every 9.4 Å, and all atoms were relaxed in the fixed cell.", "An element's sites are numbered in the order in which the structure lists them.", "The values leave out spin–orbit coupling."], "values": {"energy_to_exchange_two_nearby_atoms_eV": 1.58}, "structure": {"cell": {"a": 18.9, "b": 3.7, "c": 5.809}, "sites": [["Ir", "4c", 0.0314, 0.25, 0.1964], ["Ir", "4c", 0.1763, 0.25, 0.0012], ["Ir", "4c", 0.3262, 0.25, 0.107], ["Si", "4c", 0.1436, 0.25, 0.3884], ["Si", "4c", 0.27, 0.25, 0.7175], ["Si", "4c", 0.4092, 0.25, 0.4226], ["Si", "4c", 0.4503, 0.25, 0.9738]], "relaxed_in": "r²SCAN", "starting_structure": "a calculated one from the Materials Project"}, "ground_state": {"method": "r²SCAN", "program": "dft", "energy_above_hull_meV_per_atom": 0, "magnetic_order": "none"}, "notes_on_the_results": {"notes": ["The cheapest pair is Ir1–Si4 (2.45 Å), whose exchange takes 1.58 eV.", "The mean distance to the atoms that were nearest to each site goes from 2.44 to 2.82 Å with Si on Ir1's site (4 Si and 1 Ir, which end at 2.36 to 3.32 Å) and from 2.57 to 2.75 Å with Ir on Si4's site (6 Si and 3 Ir, which end at 2.33 to 3.07 Å). The distances that shorten by 0.4 Å or more, to under 3.6 Å, are 1 Ir–Si from 2.96 to 2.50 Å, 2 Ir–Si from 3.17 to 2.61 Å, 1 Ir–Si from 3.74 to 2.69 Å and 1 Si–Si from 4.18 to 3.45 Å. Besides, 1 Si and 1 Ir move by 0.8 to 0.9 Å.", "A learned potential (PET-OMat) gave DFT its first guesses, and found no other low minimum by pushing the atoms around this pair, leaving aside any in which it goes back. Also relaxed: Ir3–Si4 (2.47 Å), 1.30 eV higher. That comparison is only on the relaxation's coarser k-points. Further pairs were relaxed only with that potential, which puts Ir1–Si4 (2.48 Å), Ir1–Si1 (2.40 Å), Ir2–Si4 (4.08 Å) and 12 more higher, though it can misrank them."]}, "run_times": {"this_property": ["Choice of a supercell: 1 s on 16 vCPUs (Intel Xeon).", "The learned potential PET-OMat, relaxations of a supercell with an antisite pair (112 atoms, 17 defect positions): 1.7 min on 16 vCPUs (AMD EPYC).", "r²SCAN relaxation in a fixed cell, 3 runs (112 atoms, 16 k-points, 5 steps): 1.9 to 2.4 min each on 16 vCPUs (AMD EPYC), summing to 6.3 min.", "r²SCAN single point, 6 runs: from 32 s (28 atoms, 432 k-points) to 6.3 min (112 atoms, 108 k-points) on 16 vCPUs (AMD EPYC), summing to 19 min.", "r²SCAN single point (28 atoms, 64 k-points): 26 s on 4 vCPUs (AMD EPYC).", "Together these used 7.2 vCPU-hours.", "Its runs, timed or not, include those on the perfect crystal."]}}